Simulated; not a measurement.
{"formula": "SbP3O9", "space_group": "Cc", "property": "dielectric response", "method": {"name": "r²SCAN perturbation theory, at 0 K", "program": "dft", "known_error": "In our tests against measurements, in r²SCAN, electronic permittivities of main-group and closed-shell compounds were typically 4% too high (65 crystals), and static ones under 20 were 4% off (85, mostly measured at room temperature)."}, "notes": ["The indices and the reflectance, at normal incidence, hold well below the gap and above the vibrations, and the polarisability is by Clausius and Mossotti's relation. A single permittivity is a mean over directions, and the single index and the reflectance follow from the mean electronic permittivity. The principal indices are listed lowest first, and the birefringence is their spread.", "Tensors have x along a and y in the plane of a and b, and a Born tensor is that of the atom at its site's listed position, with a row for each direction of the field. An element's sites are numbered in the structure's order.", "The listed frequencies are harmonic, at Γ and transverse, with each degenerate set given once. Stability away from Γ wasn't calculated.", "The static permittivity is for a cell that keeps its shape, so it leaves out any part from a piezoelectric strain.", "The values leave out spin–orbit coupling.", "The remaining notes are on the crystal's structure and ground state.", "The gap in r²SCAN is typically 20 to 30% too narrow, by our tests."], "caution": "The crystal's structure or ground state is in some doubt; see the notes after the results.", "structure": {"cell": {"a": 13.938, "b": 6.595, "c": 10.267, "beta": 124.76}, "sites": [["Sb", "4a", 0, 0.2667, 0], ["P", "4a", 0.17, 0.1424, 0.8796], ["P", "4a", 0.2449, 0.4263, 0.736], ["P", "4a", 0.3437, 0.0611, 0.6758], ["O", "4a", 0.0614, 0.2432, 0.8481], ["O", "4a", 0.1601, 0.0357, 0.2872], ["O", "4a", 0.1215, 0.5066, 0.1158], ["O", "4a", 0.2504, 0.3171, 0.8776], ["O", "4a", 0.2647, 0.2514, 0.6465], ["O", "4a", 0.248, 0.1035, 0.0682], ["O", "4a", 0.3408, 0.5755, 0.8029], ["O", "4a", 0.402, 0.0038, 0.3461], ["O", "4a", 0.42, 0.1045, 0.6219]], "relaxed_in": "r²SCAN", "starting_structure": "a calculated one from the Alexandria database"}, "values": {"static_permittivity": 8.8, "electronic_permittivity": 2.71, "ionic_permittivity": 6.08, "refractive_index": 1.65, "principal_refractive_indices": [1.619, 1.639, 1.681], "birefringence": 0.062, "reflectance_below_the_gap": 0.06, "electronic_polarisability_Å3_per_formula_unit": 16.8, "static_permittivity_tensor": [[10.8, 0, -0.26], [0, 6.85, 0], [-0.26, 0, 8.75]], "electronic_permittivity_tensor": [[2.83, 0, 0], [0, 2.62, 0], [0, 0, 2.69]], "born_charges_e": [{"site": "Sb", "mean": 4.52, "tensor": [[4.96, 0.29, -0.22], [-0.1, 3.84, 0.59], [0.23, 0.51, 4.74]]}, {"site": "P1", "mean": 3.66, "tensor": [[4.13, -0.34, 0.57], [-0.13, 3.54, -0.47], [-0.96, 0.05, 3.32]]}, {"site": "P2", "mean": 4.09, "tensor": [[4.26, 0.11, -0.28], [-0.22, 4.48, -0.44], [0.69, 0.07, 3.55]]}, {"site": "P3", "mean": 4.07, "tensor": [[4.18, -0.27, 0.18], [-0.04, 3.8, -0.64], [-0.49, 0.63, 4.24]]}, {"site": "O1", "mean": -1.82, "tensor": [[-3.19, 0.69, 0.59], [0.71, -1.06, -0.08], [0.75, -0.07, -1.19]]}, {"site": "O2", "mean": -1.42, "tensor": [[-1.13, -0.15, -0.04], [-0.14, -1.57, 0.51], [0.22, 0.65, -1.54]]}, {"site": "O3", "mean": -1.95, "tensor": [[-1.97, -0.87, -0.95], [-0.9, -1.92, -0.99], [-1.26, -1.05, -1.95]]}, {"site": "O4", "mean": -1.83, "tensor": [[-2.07, -1.01, 0.54], [-0.93, -2.01, 0.66], [0.68, 0.58, -1.41]]}, {"site": "O5", "mean": -1.98, "tensor": [[-1.97, 1.29, 0.26], [1.34, -2.82, -0.24], [0.28, -0.45, -1.16]]}, {"site": "O6", "mean": -1.84, "tensor": [[-1.33, 0.48, -0.56], [0.48, -1.49, 0.88], [-0.27, 0.78, -2.69]]}, {"site": "O7", "mean": -1.79, "tensor": [[-1.72, -0.87, -0.84], [-0.86, -1.93, -0.82], [-0.87, -0.78, -1.72]]}, {"site": "O8", "mean": -1.88, "tensor": [[-1.1, -0.22, -0.15], [-0.08, -1.72, -1.34], [0.06, -1.1, -2.82]]}, {"site": "O9", "mean": -1.84, "tensor": [[-3.04, -0.78, 0.89], [-0.69, -1.13, 0.33], [0.94, 0.27, -1.36]]}], "infrared_active_frequencies_cm-1": [44, 50, 61, 66, 86, 87, 109, 112, 118, 124, 124, 139, 143, 145, 152, 157, 174, 181, 200, 213, 222, 248, 254, 272, 276, 290, 309, 313, 333, 342, 349, 355, 361, 370, 386, 413, 418, 431, 442, 462, 473, 477, 485, 502, 506, 530, 535, 560, 564, 588, 607, 663, 678, 726, 753, 755, 787, 913, 955, 981, 1010, 1031, 1035, 1078, 1087, 1102, 1116, 1128, 1146, 1206, 1217, 1218, 1270, 1280, 1313], "permittivity_that_each_adds": [0.18, 0.5, 0.0, 0.13, 0.25, 0.02, 0.05, 0.09, 0.13, 0.0, 0.01, 0.63, 0.01, 0.86, 0.18, 0.85, 0.11, 0.0, 0.01, 0.18, 0.0, 0.07, 0.11, 0.15, 0.0, 0.01, 0.0, 0.01, 0.02, 0.01, 0.04, 0.04, 0.06, 0.0, 0.0, 0.02, 0.01, 0.05, 0.02, 0.16, 0.01, 0.08, 0.01, 0.11, 0.06, 0.01, 0.0, 0.0, 0.01, 0.0, 0.0, 0.0, 0.01, 0.02, 0.01, 0.02, 0.0, 0.1, 0.1, 0.05, 0.1, 0.1, 0.03, 0.0, 0.02, 0.01, 0.0, 0.0, 0.03, 0.06, 0.07, 0.02, 0.01, 0.02, 0.01], "other_optical_frequencies_cm-1": [], "highest_polar_longitudinal_frequency_cm-1": 1328}, "ground_state": {"method": "r²SCAN", "program": "dft", "energy_above_hull_meV_per_atom": 0, "magnetic_order": "none"}, "notes_on_the_results": {"notes": ["Of the 6.08 that the ions add to the mean permittivity, 0.86 comes from the vibration at 145 cm⁻¹ (kinetic energy 54% O and 41% Sb), 0.85 from that at 157 cm⁻¹ (49% O, 38% Sb and 13% P) and 0.63 from that at 139 cm⁻¹ (51% O and 44% Sb). The lowest vibration that adds 0.1 or more is at 44 cm⁻¹ (75% O and 17% P), and adds 0.18. The polar vibrations' mean frequency, weighted by what each adds and taken over inverse squares, is 109 cm⁻¹.", "The lowest optical vibration's kinetic energy is 75% O and 17% P, and the highest one's 58% O and 42% P.", "The remaining notes are on the crystal's structure and ground state.", "The crystal's relaxation moved far from the starting structure."]}, "run_times": {"this_property": ["r²SCAN DFPT Γ-point phonons, permittivity and Born charges with their ground state (26 atoms, 30 k-points, further k-points of its own for the field's response): 76 s on 16 vCPUs (AMD EPYC)."]}}